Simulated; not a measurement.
{"pair": "Mg–Pb", "atomic_numbers": [12, 82], "series": ["Short-range repulsion between Mg and another atom", "Short-range repulsion between Pb and another atom"], "about": "The energy of two neutral atoms as they're pushed together, over that of the separate atoms in the same method. It sets how an ion scatters and slows in plasma etching, sputtering and implantation. Each value is that of the lowest electronic state found with the nuclei at rest. A real collision can be too fast to stay in that state, and can eject electrons, and in a solid the neighbours change the last few eV.", "method": "All-electron calculations in PySCF, spin-unrestricted, with scalar relativity (spin-free X2C), Gaussian nuclei, density fitting and no spin–orbit coupling. The basis is Dyall's uncontracted all-electron triple-zeta one, to which we added even-tempered diffuse functions, and d and f functions in its gaps. It has no counterpoise correction. Of the functionals, r²SCAN is the main one, and only ωB97M-V has a term for dispersion.", "search": "At each distance r²SCAN searched the spins and the numbers of filled σ, π, δ and φ orbitals, in the like double-zeta basis, with real orbitals and the symmetry C2v. It moved one electron at a time, tried the neighbouring distances' configurations and orbitals, and tried opposite spins on the two atoms. The other methods ranked up to twelve of its configurations within 2 eV of its lowest, in that basis. Its own lowest few and each of theirs were then run in the triple-zeta basis, where each method gives its lowest. They all start from r²SCAN's orbitals, so they can miss a state that it puts higher or lacks, as where Hartree–Fock would part the two spins further, or slide into another of the same symmetry. No solution's stability was tested, so one may be a saddle point, and too high. For each free atom, up to eight within 2 eV were run in every method. A d-block atom was also run from every high-spin filling of its s and d orbitals, and of their hybrids. Under about 100 eV, Hartree–Fock then made a like search of its own for the pair, and gives the lower of its two results. MP2 and CCSD(T) weren't run on that search's states.", "correlated_methods": "CCSD(T) is unrestricted MP2 in the triple-zeta basis, plus the difference between CCSD(T) and MP2 in the double-zeta one, without its highest empty orbitals. For the pair it's the lowest over the configurations that are lowest in r²SCAN, ωB97M-V or MP2. A run with an amplitude over 0.6 has broken down, and isn't counted, for the pair or for an atom. CCSD(T) also needs the same Hartree–Fock determinant in both bases. So under 100 eV it isn't given where a jump in the difference between their MP2 correlation energies suggests otherwise, as at about 0.2% of points. MP2 and CCSD(T) correlate the outer 30 of the 94 electrons, and are given only at distances where a gap still lies between those and the rest. In MP2 tests of four heavy pairs that freeze shallow shells, that raised the repulsion by up to 4% at 20 to 110 eV, and by up to 16% at a few eV.", "formulas": "ZBL, Kr–C and Molière aren't calculations of this pair. They're the general screened Coulomb formulas that simulators of sputtering and implantation use, with the last two on Firsov's screening length, as in SDTrimSP's manual (Mutzke et al., report IPP 2019-02).", "numerical_checks": "A sample of 89 pairs was searched again, about twice as widely. Atoms with open d shells are the hardest to search, and there is one such atom in 39 of those pairs, and two in 14. Of the sample's 1845 distances, the second search was over 0.05 eV lower at 5 (at worst by 0.08 eV, for Mg–La at 2.2 Å, or 4% of its energy of 2.11 eV), and the first at 4 (at worst by 0.12 eV, for Br–Zr at 2 Å, or 7.1% of its energy of -1.67 eV). At 24 test geometries of 12 pairs, a much finer grid, exact integrals on the same density, and dropping fewer nearly dependent functions each moved r²SCAN's repulsion by at most 0.004 eV, and at most 0.7%.", "lab_check": "This sort of pair hasn't been checked against measurements, which we have only for pairs of noble gases. Pairs of noble gases missed our check against 26 curves of 14 pairs, which were fitted to the scattering of fast beams between 1954 and 1974, and mostly come from one review (Leonas, Sov. Phys. Usp. 15, 266 (1973)). At the middles of those curves, from 0.4 to 78 eV, r²SCAN's closest approach is off by a mean 5.4% (the mark was 5%, the signed mean is +3.7% and the worst 13%), CCSD(T)'s by 5.4% and the ZBL formula's by 9.7%. In its changes between pairs, of a mean 0.61 Å, r²SCAN is off by 21% (the mark was a third), with the right sign in 219 of the 222 over 0.1 Å.", "doubts": ["All the methods lack spin–orbit coupling, which is strong in Pb. In rough tests of six pairs with W, Pt, Pb or Bi (smeared r²SCAN without spin, in the double-zeta basis), it raised the repulsion by 8 to 48% at 2 to 5 eV, and moved it by up to 5% near 35 eV, and by at most 0.6% over 200 eV. So the last few eV are probably too low, and the free atom's spin needn't be the real one's."], "free_atoms_in_r²SCAN": {"Mg": {"spin": 0, "highest_filled_level_eV": -4.82}, "Pb": {"spin": 2, "highest_filled_level_eV": -4.2}}, "energies_eV": [{"distance_Å": 0.25, "r²SCAN": 9308.2, "LDA": 9291.8, "PBE0": 9305.0, "ωB97M-V": 9308.3, "Hartree–Fock": 9318.3, "ZBL": 9955.2, "Kr–C": 9238.8, "Molière": 9355.2}, {"distance_Å": 0.3, "r²SCAN": 5987.7, "LDA": 5973.8, "PBE0": 5985.2, "ωB97M-V": 5987.9, "Hartree–Fock": 5996.8, "ZBL": 6428.2, "Kr–C": 5958.3, "Molière": 6280.2}, {"distance_Å": 0.35, "r²SCAN": 4047.2, "LDA": 4035.0, "PBE0": 4045.0, "ωB97M-V": 4047.6, "Hartree–Fock": 4055.1, "MP2": 4047.9, "CCSD(T)": 4049.4, "ZBL": 4334.6, "Kr–C": 4004.3, "Molière": 4409.3}, {"distance_Å": 0.4, "r²SCAN": 2835.5, "LDA": 2824.9, "PBE0": 2833.7, "ωB97M-V": 2836.1, "Hartree–Fock": 2842.6, "MP2": 2836.8, "CCSD(T)": 2837.9, "ZBL": 3023.4, "Kr–C": 2777.9, "Molière": 3193.7}, {"distance_Å": 0.45, "r²SCAN": 2030.8, "LDA": 2021.7, "PBE0": 2029.4, "ωB97M-V": 2031.5, "Hartree–Fock": 2037.0, "MP2": 2032.2, "CCSD(T)": 2033.1, "ZBL": 2166.9, "Kr–C": 1977.0, "Molière": 2365.3}, {"distance_Å": 0.5, "r²SCAN": 1479.6, "LDA": 1471.8, "PBE0": 1478.4, "ωB97M-V": 1480.2, "Hartree–Fock": 1484.8, "MP2": 1480.8, "ZBL": 1587.9, "Kr–C": 1437.1, "Molière": 1780.6}, {"distance_Å": 0.6, "r²SCAN": 830.0, "LDA": 824.0, "PBE0": 829.2, "ωB97M-V": 830.5, "Hartree–Fock": 834.1, "MP2": 830.7, "CCSD(T)": 831.3, "ZBL": 898.1, "Kr–C": 799.2, "Molière": 1044.7}, {"distance_Å": 0.7, "r²SCAN": 499.3, "LDA": 494.2, "PBE0": 498.6, "ωB97M-V": 499.7, "Hartree–Fock": 503.1, "ZBL": 535.3, "Kr–C": 468.5, "Molière": 632.7}, {"distance_Å": 0.8, "r²SCAN": 316.0, "LDA": 311.7, "PBE0": 315.6, "ωB97M-V": 316.7, "Hartree–Fock": 319.7, "ZBL": 331.7, "Kr–C": 285.5, "Molière": 391.7}, {"distance_Å": 0.9, "r²SCAN": 203.5, "LDA": 199.7, "PBE0": 203.3, "ωB97M-V": 204.0, "Hartree–Fock": 207.0, "ZBL": 211.8, "Kr–C": 179.1, "Molière": 246.5}, {"distance_Å": 1.0, "r²SCAN": 130.0, "LDA": 127.4, "PBE0": 130.0, "ωB97M-V": 130.5, "Hartree–Fock": 132.6, "MP2": 130.1, "CCSD(T)": 130.5, "ZBL": 138.7, "Kr–C": 114.8, "Molière": 157.0}, {"distance_Å": 1.1, "r²SCAN": 84.24, "LDA": 82.35, "PBE0": 84.37, "ωB97M-V": 84.82, "Hartree–Fock": 86.32, "MP2": 84.27, "CCSD(T)": 84.61, "ZBL": 92.75, "Kr–C": 74.8, "Molière": 101.1}, {"distance_Å": 1.2, "r²SCAN": 55.75, "LDA": 54.28, "PBE0": 55.97, "ωB97M-V": 56.29, "Hartree–Fock": 57.53, "MP2": 55.75, "CCSD(T)": 56.01, "ZBL": 63.21, "Kr–C": 49.36, "Molière": 65.61}, {"distance_Å": 1.3, "r²SCAN": 37.57, "LDA": 36.32, "PBE0": 37.79, "ωB97M-V": 38.05, "Hartree–Fock": 39.24, "MP2": 37.55, "CCSD(T)": 37.79, "ZBL": 43.82, "Kr–C": 32.9, "Molière": 42.88}, {"distance_Å": 1.4, "r²SCAN": 25.67, "LDA": 24.63, "PBE0": 25.92, "ωB97M-V": 26.16, "Hartree–Fock": 27.26, "MP2": 25.72, "CCSD(T)": 25.93, "ZBL": 30.85, "Kr–C": 22.1, "Molière": 28.19}, {"distance_Å": 1.5, "r²SCAN": 17.68, "LDA": 16.79, "PBE0": 17.95, "ωB97M-V": 18.18, "Hartree–Fock": 19.21, "MP2": 17.8, "CCSD(T)": 17.97, "ZBL": 22.04, "Kr–C": 14.94, "Molière": 18.63}, {"distance_Å": 1.6, "r²SCAN": 12.17, "LDA": 11.39, "PBE0": 12.44, "ωB97M-V": 12.67, "Hartree–Fock": 13.63, "MP2": 12.36, "CCSD(T)": 12.48, "ZBL": 15.95, "Kr–C": 10.15, "Molière": 12.37}, {"distance_Å": 1.8, "r²SCAN": 5.496, "LDA": 4.887, "PBE0": 5.752, "ωB97M-V": 6.006, "Hartree–Fock": 6.775, "MP2": 5.815, "CCSD(T)": 5.855, "ZBL": 8.653, "Kr–C": 4.751, "Molière": 5.511}, {"distance_Å": 2.0, "r²SCAN": 2.035, "LDA": 1.552, "PBE0": 2.269, "ωB97M-V": 2.54, "Hartree–Fock": 3.119, "MP2": 2.421, "CCSD(T)": 2.411, "ZBL": 4.882, "Kr–C": 2.253, "Molière": 2.486}, {"distance_Å": 2.2, "r²SCAN": 0.252, "LDA": -0.133, "PBE0": 0.466, "ωB97M-V": 0.745, "Hartree–Fock": 1.172, "MP2": 0.67, "CCSD(T)": 0.63, "ZBL": 2.843, "Kr–C": 1.08, "Molière": 1.133}, {"distance_Å": 2.4, "r²SCAN": -0.607, "LDA": -0.92, "PBE0": -0.411, "ωB97M-V": -0.133, "Hartree–Fock": 0.181, "MP2": -0.18, "CCSD(T)": -0.234, "ZBL": 1.696, "Kr–C": 0.522, "Molière": 0.521}, {"distance_Å": 2.6, "r²SCAN": -0.956, "LDA": -1.215, "PBE0": -0.778, "ωB97M-V": -0.51, "Hartree–Fock": -0.273, "MP2": -0.533, "CCSD(T)": -0.593, "ZBL": 1.031, "Kr–C": 0.254, "Molière": 0.241}], "closest_approach": {"about": "The turning point of a head-on collision with that energy in the centre-of-mass frame, by interpolating each method's energies.", "values": [{"energy_eV": 1, "distance_Å": {"r²SCAN": 2.098, "LDA": 2.051, "PBE0": 2.125, "ωB97M-V": 2.161, "Hartree–Fock": 2.226, "MP2": 2.15, "CCSD(T)": 2.145, "ZBL": 2.613, "Kr–C": 2.221, "Molière": 2.232}, "formulas'_errors_in_%_of_r²SCAN's_distance": {"ZBL": 24.5, "Kr–C": 5.8, "Molière": 6.4}, "of_the_methods_but_Hartree–Fock": {"spread_in_%_of_r²SCAN's_distance": 5.2, "against_ZBL": "all stop the atoms closer together"}}, {"energy_eV": 3, "distance_Å": {"r²SCAN": 1.93, "LDA": 1.896, "PBE0": 1.946, "ωB97M-V": 1.965, "Hartree–Fock": 2.009, "MP2": 1.955, "CCSD(T)": 1.955, "ZBL": 2.18, "Kr–C": 1.923, "Molière": 1.953}, "formulas'_errors_in_%_of_r²SCAN's_distance": {"ZBL": 13.0, "Kr–C": -0.4, "Molière": 1.2}, "of_the_methods_but_Hartree–Fock": {"spread_in_%_of_r²SCAN's_distance": 3.5, "against_ZBL": "all stop the atoms closer together"}}, {"energy_eV": 10, "distance_Å": {"r²SCAN": 1.651, "LDA": 1.633, "PBE0": 1.658, "ωB97M-V": 1.665, "Hartree–Fock": 1.69, "MP2": 1.657, "CCSD(T)": 1.66, "ZBL": 1.751, "Kr–C": 1.604, "Molière": 1.652}, "formulas'_errors_in_%_of_r²SCAN's_distance": {"ZBL": 6.1, "Kr–C": -2.9, "Molière": 0.1}, "of_the_methods_but_Hartree–Fock": {"spread_in_%_of_r²SCAN's_distance": 1.9, "against_ZBL": "all stop the atoms closer together"}}, {"energy_eV": 30, "distance_Å": {"r²SCAN": 1.359, "LDA": 1.349, "PBE0": 1.361, "ωB97M-V": 1.363, "Hartree–Fock": 1.373, "MP2": 1.359, "CCSD(T)": 1.361, "ZBL": 1.408, "Kr–C": 1.323, "Molière": 1.385}, "formulas'_errors_in_%_of_r²SCAN's_distance": {"ZBL": 3.6, "Kr–C": -2.6, "Molière": 1.9}, "of_the_methods_but_Hartree–Fock": {"spread_in_%_of_r²SCAN's_distance": 1.0, "against_ZBL": "all stop the atoms closer together"}}, {"energy_eV": 100, "distance_Å": {"r²SCAN": 1.06, "LDA": 1.055, "PBE0": 1.06, "ωB97M-V": 1.061, "Hartree–Fock": 1.065, "MP2": 1.061, "CCSD(T)": 1.061, "ZBL": 1.081, "Kr–C": 1.032, "Molière": 1.102}, "formulas'_errors_in_%_of_r²SCAN's_distance": {"ZBL": 2.0, "Kr–C": -2.6, "Molière": 4.0}, "of_the_methods_but_Hartree–Fock": {"spread_in_%_of_r²SCAN's_distance": 0.6, "against_ZBL": "all stop the atoms closer together"}}, {"energy_eV": 300, "distance_Å": {"r²SCAN": 0.812, "LDA": 0.808, "PBE0": 0.811, "ωB97M-V": 0.812, "Hartree–Fock": 0.814, "ZBL": 0.822, "Kr–C": 0.79, "Molière": 0.857}, "formulas'_errors_in_%_of_r²SCAN's_distance": {"ZBL": 1.3, "Kr–C": -2.7, "Molière": 5.6}, "of_the_methods_but_Hartree–Fock": {"spread_in_%_of_r²SCAN's_distance": 0.5, "against_ZBL": "all stop the atoms closer together"}}, {"energy_eV": 1000, "distance_Å": {"r²SCAN": 0.566, "LDA": 0.565, "PBE0": 0.566, "ωB97M-V": 0.566, "Hartree–Fock": 0.567, "MP2": 0.567, "CCSD(T)": 0.567, "ZBL": 0.58, "Kr–C": 0.561, "Molière": 0.609}, "formulas'_errors_in_%_of_r²SCAN's_distance": {"ZBL": 2.5, "Kr–C": -1.0, "Molière": 7.5}, "of_the_methods_but_Hartree–Fock": {"spread_in_%_of_r²SCAN's_distance": 0.3, "against_ZBL": "all stop the atoms closer together"}}, {"energy_eV": 3000, "distance_Å": {"r²SCAN": 0.3918, "LDA": 0.3913, "PBE0": 0.3917, "ωB97M-V": 0.3919, "Hartree–Fock": 0.3922, "MP2": 0.3919, "CCSD(T)": 0.392, "ZBL": 0.4011, "Kr–C": 0.3892, "Molière": 0.4102}, "formulas'_errors_in_%_of_r²SCAN's_distance": {"ZBL": 2.4, "Kr–C": -0.7, "Molière": 4.7}, "of_the_methods_but_Hartree–Fock": {"spread_in_%_of_r²SCAN's_distance": 0.2, "against_ZBL": "all stop the atoms closer together"}}]}, "momentum_transfer_cross_section": {"about": "The classical scattering integral of 1 − cos θ over the impact area, at that energy in the centre-of-mass frame, by our own quadrature. A calculated curve counts only where it's positive, so the pair's attraction is left out. The nuclear stopping is the energy that the moving atom loses to one at rest, integrated over the impact area, and so is that area times half its loss in a head-on collision. It's for the elements' mean masses, and leaves out electronic stopping.", "values": [{"energy_eV": 100, "area_Å²": {"r²SCAN": 4.13, "LDA": 4.09, "PBE0": 4.13, "ωB97M-V": 4.14, "Hartree–Fock": 4.17, "MP2": 4.12, "CCSD(T)": 4.13, "ZBL": 4.31, "Kr–C": 3.91, "Molière": 4.39}, "formulas'_errors_in_%_of_r²SCAN's_area": {"ZBL": 4.4, "Kr–C": -5.4, "Molière": 6.5}, "nuclear_stopping": {"Mg on Pb": {"energy_in_the_laboratory_eV": 112, "eV_Å²": {"r²SCAN": 86.7, "ZBL": 90.5}}, "Pb on Mg": {"energy_in_the_laboratory_eV": 952, "eV_Å²": {"r²SCAN": 739.0, "ZBL": 772.0}}}}, {"energy_eV": 300, "area_Å²": {"r²SCAN": 2.51, "LDA": 2.49, "PBE0": 2.51, "ωB97M-V": 2.51, "Hartree–Fock": 2.53, "ZBL": 2.56, "Kr–C": 2.36, "Molière": 2.75}, "formulas'_errors_in_%_of_r²SCAN's_area": {"ZBL": 2.1, "Kr–C": -5.9, "Molière": 9.7}, "nuclear_stopping": {"Mg on Pb": {"energy_in_the_laboratory_eV": 335, "eV_Å²": {"r²SCAN": 158.0, "ZBL": 161.0}}, "Pb on Mg": {"energy_in_the_laboratory_eV": 2857, "eV_Å²": {"r²SCAN": 1350.0, "ZBL": 1380.0}}}}, {"energy_eV": 1000, "area_Å²": {"r²SCAN": 1.28, "LDA": 1.27, "PBE0": 1.28, "ωB97M-V": 1.28, "Hartree–Fock": 1.28, "ZBL": 1.33, "Kr–C": 1.24, "Molière": 1.47}, "formulas'_errors_in_%_of_r²SCAN's_area": {"ZBL": 4.0, "Kr–C": -3.2, "Molière": 14.8}, "nuclear_stopping": {"Mg on Pb": {"energy_in_the_laboratory_eV": 1117, "eV_Å²": {"r²SCAN": 269.0, "ZBL": 280.0}}, "Pb on Mg": {"energy_in_the_laboratory_eV": 9525, "eV_Å²": {"r²SCAN": 2290.0, "ZBL": 2380.0}}}}, {"energy_eV": 3000, "area_Å²": {"r²SCAN": 0.637, "LDA": 0.635, "PBE0": 0.636, "ωB97M-V": 0.637, "Hartree–Fock": 0.638, "ZBL": 0.666, "Kr–C": 0.625, "Molière": 0.719}, "formulas'_errors_in_%_of_r²SCAN's_area": {"ZBL": 4.7, "Kr–C": -1.8, "Molière": 13.0}, "nuclear_stopping": {"Mg on Pb": {"energy_in_the_laboratory_eV": 3352, "eV_Å²": {"r²SCAN": 401.0, "ZBL": 420.0}}, "Pb on Mg": {"energy_in_the_laboratory_eV": 28575, "eV_Å²": {"r²SCAN": 3420.0, "ZBL": 3580.0}}}}]}, "electronic_states": {"about": "In r²SCAN. The screening is the energy as a share of the bare nuclei's repulsion. The spin is the excess of electrons with one spin over those with the other, or 2S. Where S² is well over S(S + 1), the determinant mixes several spin states, and its spin needn't be the true ground state's. Other methods' spins are given where their lowest configuration's differs. A dipole is positive if the second atom's end is. The next configuration's energy is over the lowest's, and is given only where one that was run lies within 1 eV. It has to differ in its numbers of σ, π, δ or φ electrons, or of doubly filled orbitals.", "values": [{"distance_Å": 0.25, "screening": 0.164, "electrons": "34 σ, 40 π, 16 δ, 4 φ", "spin": 0, "S²": 0.0, "highest_filled_level_eV": -3.67, "dipole_D": -4.58, "spin_in_other_methods": {"Hartree–Fock": 2}, "starts_tried": 7}, {"distance_Å": 0.3, "screening": 0.127, "electrons": "34 σ, 40 π, 16 δ, 4 φ", "spin": 0, "S²": 0.0, "highest_filled_level_eV": -3.67, "dipole_D": -4.09, "starts_tried": 6}, {"distance_Å": 0.35, "screening": 0.1, "electrons": "34 σ, 40 π, 16 δ, 4 φ", "spin": 0, "S²": 0.0, "highest_filled_level_eV": -6.71, "dipole_D": -1.91, "starts_tried": 5}, {"distance_Å": 0.4, "screening": 0.08, "electrons": "34 σ, 40 π, 16 δ, 4 φ", "spin": 0, "S²": 0.0, "highest_filled_level_eV": -7.47, "dipole_D": -0.61, "starts_tried": 5}, {"distance_Å": 0.45, "screening": 0.0645, "electrons": "34 σ, 40 π, 16 δ, 4 φ", "spin": 0, "S²": 0.0, "highest_filled_level_eV": -7.16, "dipole_D": 0.51, "starts_tried": 5}, {"distance_Å": 0.5, "screening": 0.0522, "electrons": "34 σ, 40 π, 16 δ, 4 φ", "spin": 0, "S²": 0.0, "highest_filled_level_eV": -6.4, "dipole_D": 1.55, "starts_tried": 5}, {"distance_Å": 0.6, "screening": 0.0351, "electrons": "34 σ, 40 π, 16 δ, 4 φ", "spin": 0, "S²": 0.0, "highest_filled_level_eV": -5.65, "dipole_D": 2.72, "starts_tried": 5}, {"distance_Å": 0.7, "screening": 0.0247, "electrons": "34 σ, 40 π, 16 δ, 4 φ", "spin": 0, "S²": 0.0, "highest_filled_level_eV": -5.72, "dipole_D": 2.21, "starts_tried": 7}, {"distance_Å": 0.8, "screening": 0.0178, "electrons": "34 σ, 40 π, 16 δ, 4 φ", "spin": 0, "S²": 0.57, "highest_filled_level_eV": -6.13, "dipole_D": 0.6, "next_configuration_eV": 0.56, "starts_tried": 8}, {"distance_Å": 0.9, "screening": 0.0129, "electrons": "34 σ, 40 π, 16 δ, 4 φ", "spin": 0, "S²": 0.48, "highest_filled_level_eV": -6.23, "dipole_D": -0.78, "spin_in_other_methods": {"Hartree–Fock": 2}, "next_configuration_eV": 0.07, "starts_tried": 12}, {"distance_Å": 1.0, "screening": 0.00917, "electrons": "35 σ, 39 π, 16 δ, 4 φ", "spin": 2, "S²": 2.01, "highest_filled_level_eV": -5.34, "dipole_D": -0.84, "next_configuration_eV": 0.59, "starts_tried": 12}, {"distance_Å": 1.1, "screening": 0.00654, "electrons": "35 σ, 39 π, 16 δ, 4 φ", "spin": 2, "S²": 2.01, "highest_filled_level_eV": -4.92, "dipole_D": -0.79, "next_configuration_eV": 0.3, "starts_tried": 11}, {"distance_Å": 1.2, "screening": 0.00472, "electrons": "35 σ, 39 π, 16 δ, 4 φ", "spin": 2, "S²": 2.01, "highest_filled_level_eV": -4.67, "dipole_D": -0.92, "next_configuration_eV": 0.06, "starts_tried": 11}, {"distance_Å": 1.3, "screening": 0.00345, "electrons": "36 σ, 38 π, 16 δ, 4 φ", "spin": 2, "S²": 2.03, "highest_filled_level_eV": -4.78, "dipole_D": 0.26, "next_configuration_eV": 0.12, "starts_tried": 13}, {"distance_Å": 1.4, "screening": 0.00254, "electrons": "36 σ, 38 π, 16 δ, 4 φ", "spin": 2, "S²": 2.04, "highest_filled_level_eV": -4.79, "dipole_D": 0.05, "next_configuration_eV": 0.27, "starts_tried": 12}, {"distance_Å": 1.5, "screening": 0.00187, "electrons": "36 σ, 38 π, 16 δ, 4 φ", "spin": 2, "S²": 2.05, "highest_filled_level_eV": -4.8, "dipole_D": -0.2, "next_configuration_eV": 0.42, "starts_tried": 12}, {"distance_Å": 1.6, "screening": 0.00137, "electrons": "36 σ, 38 π, 16 δ, 4 φ", "spin": 2, "S²": 2.06, "highest_filled_level_eV": -4.83, "dipole_D": -0.49, "next_configuration_eV": 0.59, "starts_tried": 15}, {"distance_Å": 1.8, "screening": 0.000698, "electrons": "36 σ, 38 π, 16 δ, 4 φ", "spin": 2, "S²": 2.09, "highest_filled_level_eV": -4.93, "dipole_D": -1.08, "next_configuration_eV": 0.97, "starts_tried": 15}, {"distance_Å": 2.0, "screening": 0.000287, "electrons": "36 σ, 38 π, 16 δ, 4 φ", "spin": 2, "S²": 2.11, "highest_filled_level_eV": -4.92, "dipole_D": -1.59, "starts_tried": 15}, {"distance_Å": 2.2, "screening": 3.92e-05, "electrons": "36 σ, 38 π, 16 δ, 4 φ", "spin": 2, "S²": 2.13, "highest_filled_level_eV": -4.66, "dipole_D": -1.98, "starts_tried": 16}, {"distance_Å": 2.4, "screening": -0.000103, "electrons": "36 σ, 38 π, 16 δ, 4 φ", "spin": 2, "S²": 2.14, "highest_filled_level_eV": -4.43, "dipole_D": -2.28, "starts_tried": 16}, {"distance_Å": 2.6, "screening": -0.000176, "electrons": "36 σ, 38 π, 16 δ, 4 φ", "spin": 2, "S²": 2.14, "highest_filled_level_eV": -4.26, "dipole_D": -2.5, "next_configuration_eV": 0.94, "starts_tried": 16}]}, "convergence_with_the_basis": [{"distance_Å": 0.4, "r²SCAN_eV": {"double_zeta": 2864.2, "triple_zeta": 2835.5, "quadruple_zeta": 2832.4}, "triple_over_quadruple_in_%": 0.1}, {"distance_Å": 0.8, "r²SCAN_eV": {"double_zeta": 319.9, "triple_zeta": 316.0, "quadruple_zeta": 315.3}, "triple_over_quadruple_in_%": 0.2}, {"distance_Å": 1.4, "r²SCAN_eV": {"double_zeta": 25.96, "triple_zeta": 25.67, "quadruple_zeta": 25.63}, "triple_over_quadruple_in_%": 0.2}, {"distance_Å": 2.0, "r²SCAN_eV": {"double_zeta": 2.075, "triple_zeta": 2.035, "quadruple_zeta": 2.026}, "triple_over_quadruple_in_%": 0.5}], "against_VASP": {"about": "How close VASP's PAW files can come. These are other runs than those above: r²SCAN without spin and with Fermi smearing of 0.3 eV, for the pair and its atoms, so that both codes treat spin and occupations alike. The values are free energies. VASP had its PBE-made files, a cubic box of 11 Å and the stated cutoff. Its error is against PySCF with all electrons, and includes those of its frozen cores, its overlapping spheres, its cutoff and its box, and that of PySCF's basis. The box's reached 3.5% in tests with Cs, at 3 eV. VASP's error is given as a percentage only where the all-electron repulsion is over 3 eV. A null is a run that didn't converge or finish, as VASP's may not where its spheres overlap far.", "values": [{"distance_Å": 0.9, "all_electrons_eV": 203.3, "VASP_eV": {"Mg and Pb at 400 eV": 45.78, "Mg_pv and Pb_d at 500 eV": 134.0, "Mg_sv_GW and Pb_sv_GW at 900 eV": 219.6}, "error_in_%": {"Mg and Pb at 400 eV": -77.5, "Mg_pv and Pb_d at 500 eV": -34.1, "Mg_sv_GW and Pb_sv_GW at 900 eV": 8.0}}, {"distance_Å": 1.0, "all_electrons_eV": 129.9, "VASP_eV": {"Mg and Pb at 400 eV": 37.38, "Mg_pv and Pb_d at 500 eV": 85.13, "Mg_sv_GW and Pb_sv_GW at 900 eV": 135.4}, "error_in_%": {"Mg and Pb at 400 eV": -71.2, "Mg_pv and Pb_d at 500 eV": -34.5, "Mg_sv_GW and Pb_sv_GW at 900 eV": 4.3}}, {"distance_Å": 1.1, "all_electrons_eV": 84.19, "VASP_eV": {"Mg and Pb at 400 eV": 30.68, "Mg_pv and Pb_d at 500 eV": 57.62, "Mg_sv_GW and Pb_sv_GW at 900 eV": 86.16}, "error_in_%": {"Mg and Pb at 400 eV": -63.6, "Mg_pv and Pb_d at 500 eV": -31.6, "Mg_sv_GW and Pb_sv_GW at 900 eV": 2.3}}, {"distance_Å": 1.2, "all_electrons_eV": 55.65, "VASP_eV": {"Mg and Pb at 400 eV": 25.12, "Mg_pv and Pb_d at 500 eV": 41.75, "Mg_sv_GW and Pb_sv_GW at 900 eV": 56.61}, "error_in_%": {"Mg and Pb at 400 eV": -54.8, "Mg_pv and Pb_d at 500 eV": -25.0, "Mg_sv_GW and Pb_sv_GW at 900 eV": 1.7}}, {"distance_Å": 1.3, "all_electrons_eV": 37.51, "VASP_eV": {"Mg and Pb at 400 eV": 20.37, "Mg_pv and Pb_d at 500 eV": 31.61, "Mg_sv_GW and Pb_sv_GW at 900 eV": 38.01}, "error_in_%": {"Mg and Pb at 400 eV": -45.7, "Mg_pv and Pb_d at 500 eV": -15.7, "Mg_sv_GW and Pb_sv_GW at 900 eV": 1.3}}, {"distance_Å": 1.4, "all_electrons_eV": 25.68, "VASP_eV": {"Mg and Pb at 400 eV": 16.23, "Mg_pv and Pb_d at 500 eV": 24.07, "Mg_sv_GW and Pb_sv_GW at 900 eV": 25.93}, "error_in_%": {"Mg and Pb at 400 eV": -36.8, "Mg_pv and Pb_d at 500 eV": -6.3, "Mg_sv_GW and Pb_sv_GW at 900 eV": 1.0}}, {"distance_Å": 1.5, "all_electrons_eV": 17.75, "VASP_eV": {"Mg and Pb at 400 eV": 12.64, "Mg_pv and Pb_d at 500 eV": 17.9, "Mg_sv_GW and Pb_sv_GW at 900 eV": 17.91}, "error_in_%": {"Mg and Pb at 400 eV": -28.8, "Mg_pv and Pb_d at 500 eV": 0.8, "Mg_sv_GW and Pb_sv_GW at 900 eV": 0.9}}, {"distance_Å": 1.6, "all_electrons_eV": 12.29, "VASP_eV": {"Mg and Pb at 400 eV": 9.585, "Mg_pv and Pb_d at 500 eV": 12.83, "Mg_sv_GW and Pb_sv_GW at 900 eV": 12.4}, "error_in_%": {"Mg and Pb at 400 eV": -22.0, "Mg_pv and Pb_d at 500 eV": 4.5, "Mg_sv_GW and Pb_sv_GW at 900 eV": 0.9}}, {"distance_Å": 1.8, "all_electrons_eV": 5.675, "VASP_eV": {"Mg and Pb at 400 eV": 4.989, "Mg_pv and Pb_d at 500 eV": 5.92, "Mg_sv_GW and Pb_sv_GW at 900 eV": 5.721}, "error_in_%": {"Mg and Pb at 400 eV": -12.1, "Mg_pv and Pb_d at 500 eV": 4.3, "Mg_sv_GW and Pb_sv_GW at 900 eV": 0.8}}, {"distance_Å": 2.0, "all_electrons_eV": 2.227, "VASP_eV": {"Mg and Pb at 400 eV": 2.104, "Mg_pv and Pb_d at 500 eV": 2.302, "Mg_sv_GW and Pb_sv_GW at 900 eV": 2.252}}, {"distance_Å": 2.2, "all_electrons_eV": 0.432, "VASP_eV": {"Mg and Pb at 400 eV": 0.454, "Mg_pv and Pb_d at 500 eV": 0.469, "Mg_sv_GW and Pb_sv_GW at 900 eV": 0.451}}]}, "notes_on_the_results": {"doubts": ["CCSD(T) gave no result at 0.5 Å, as it or its Hartree–Fock run didn't converge, or its frozen orbitals had no gap above them in the smaller basis."]}, "run_times": ["a free atom's levels in PySCF, in r²SCAN and then Hartree–Fock, to choose its frozen core, 2 runs (1 atoms): 2 to 9 s each on 16 vCPUs (AMD EPYC).", "all-electron runs of a free atom in PySCF: a search of its configurations in r²SCAN, and then LDA, PBE0, ωB97M-V, Hartree–Fock, MP2 and CCSD(T), 2 runs (1 atoms): 10 to 93 s each on 16 vCPUs (AMD EPYC).", "all-electron runs of the pair at each distance in PySCF: a search of its configurations in r²SCAN, and then LDA, PBE0, ωB97M-V, Hartree–Fock, MP2 and CCSD(T) (2 atoms): 2,665 s on 32 vCPUs (AMD EPYC).", "a search of the pair's configurations, in all-electron Hartree–Fock in PySCF (2 atoms): 3,801 s on 16 vCPUs (AMD EPYC).", "all-electron r²SCAN single points without spin in PySCF, of the pair and its atoms (2 atoms): 129 s on 16 vCPUs (AMD EPYC)."]}